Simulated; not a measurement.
{"material": "amorphous SiO₂/largely crystalline HfO₂ with an oxide layer of 50% Mo and 50% Ti", "family": "dipole layers between amorphous silica and largely crystalline hafnia", "design": {"dopant": "Mo", "codopant": "Ti", "share": 50}, "added_cations_1e14_per_cm2": {"Mo": 3.63, "Ti": 3.63}, "method": "Learned potentials made this structure. NEP89 quenched the two films, and PET-MAD relaxed them, and then, with every mass set to 25 u, melted the middle of the stack at 5000 K, held it at 3200 K for 4.5 ps, cooled it to 1400 K in 9 ps and then to 100 K, and relaxed it. r²SCAN at 500 eV (PAW, Γ point, dipole correction) then relaxed it for up to 12 steps, towards 0.12 eV/Å. Atoms tagged 0 stayed where the potentials put them, and those tagged 2 moved as one body. The undoped stacks' and crystalline oxides' values were calculated beforehand in the DFT code, with the same PAW files. A threshold shift is the vacuum step of a blank, which is the same stack with a layer of HfO₂, less this stack's.", "check_against_measurements": "This method missed its check: for six elements, differences between mean shifts were 0.32 V off, where 0.25 was allowed and predicting no change gives 0.44. That supports a large change's direction, and not its size. The other quantities are unchecked. No measured shift was compared for Mo. Measured with Ti alone, in other stacks: about +0.25 V for 1 nm of its oxide (Maeng et al., Applied Physics Letters 96, 082905, 2010).", "limits": "There is no silicon channel, gate metal or fixed charge, and the layer was put at the interface by hand. The potentials have no explicit long-range electrostatics. PET-MAD's energies favour large dipoles more than r²SCAN's do, so it probably exaggerates differences between layers. The slab's free faces can set its gap. The melt's height is fixed by an assumed volume for each oxide, which the added thickness mostly repeats.", "note": "This is one small glass. Its step scatters from glass to glass by 0.6 to 1.2 V, depending on the layer, so only the mean of many is a prediction. A state's shares are as the DFT code divides it among the atoms, and another division would give other shares.", "zero_of_the_shifts": "The blank only adds HfO₂ to HfO₂, which should shift nothing, yet its vacuum step lies 0.26 ± 0.05 V from that of the stack with no layer, for an unknown cause. So the zero of these shifts is unsure by about that much, and those from the blank were mostly more negative than the measured ones.", "threshold_shift_of_all_cells_V": {"mean": -0.268, "standard_error": 0.067, "cells": 127, "mean_from_the_stack_with_no_layer": -0.002}, "r2SCAN": {"vacuum_step_hafnia_less_silica_eV": -1.66, "slab_gap_eV": 2.626, "highest_filled_state_shares": {"Si": 0.0, "O": 0.95, "Hf": 0.05, "Ti": 0.0, "Mo": 0.0}, "lowest_empty_state_shares": {"Si": 0.0, "O": 0.27, "Hf": 0.03, "Ti": 0.41, "Mo": 0.28}, "threshold_shift_V": 0.116, "largest_force_left_eV_per_angstrom": 0.095, "dopants": {"Mo": {"effective_coordination_number": 3.98, "oxygen_bond_angstrom": 1.791, "share_of_its_oxygens_on_Si": 0.06, "share_of_its_oxygens_on_Hf": 0.59}, "Ti": {"effective_coordination_number": 4.54, "oxygen_bond_angstrom": 1.897, "share_of_its_oxygens_on_Si": 0.19, "share_of_its_oxygens_on_Hf": 0.57}}, "Si_O_Si_bridges": 44, "oxygens_on_one_Si": 8, "O_O_bonds": 0}, "structure_from_the_learned_potentials": {"cell_angstrom": [10.5, 10.5, 30.0], "elements": "Si O Si Si Si O O O O Si O O Si O O O O O Si O O Si O O Si Si O Si O Si O O O O Si O O Si O Si O O O Si Si O Si Si Si O Si O O O Si O O O O O O O O Si O O O O O Si O O Hf O Hf O O O O O O Hf O O O Hf Hf O Hf O O Hf Hf Hf O O Hf O Hf O O Hf Hf Hf O Hf O O O Hf O O Hf Hf Hf O O O O O O Hf O O Hf O O O O O O O O O O Hf O O Hf Hf O O O O Ti O O Ti O O O O O O Ti Mo O O O Mo Ti O O O Mo O O O Mo O O O", "tags": "0000100111000100000111001101100111011011100001101100001110011011110010002212121222122121222221112111211221222211221221211221112222211111121111111111111111111111111111111111", "positions_angstrom": [[8.664, 9.329, 6.386], [10.185, 8.838, 6.325], [7.684, 6.596, 6.239], [7.259, 2.282, 8.665], [7.785, 8.738, 11.794], [2.057, 10.131, 6.307], [5.978, 1.662, 7.871], [2.312, 5.919, 11.455], [6.328, 8.984, 12.405], [2.797, 2.373, 9.234], [9.453, 3.037, 5.392], [3.985, 9.291, 7.782], [4.941, 5.082, 6.412], [9.842, 9.95, 9.6], [10.035, 4.465, 7.641], [1.264, 8.725, 8.371], [8.048, 9.364, 7.906], [1.68, 3.224, 8.438], [7.469, 8.053, 8.706], [6.512, 7.805, 16.416], [3.519, 7.336, 9.573], [9.596, 3.117, 17.108], [6.226, 5.941, 5.896], [8.746, 0.332, 5.776], [5.213, 4.368, 9.35], [3.746, 6.462, 10.931], [8.416, 2.32, 7.55], [9.108, 0.545, 10.56], [4.169, 3.16, 9.411], [5.539, 1.998, 6.326], [4.389, 0.881, 6.055], [10.358, 5.927, 12.564], [0.406, 7.649, 10.621], [7.912, 1.388, 9.862], [3.386, 0.126, 7.096], [2.304, 2.017, 10.711], [0.375, 5.052, 10.038], [2.026, 5.938, 6.26], [8.489, 10.186, 11.786], [4.776, 9.002, 11.976], [6.712, 3.698, 9.295], [6.88, 1.986, 5.403], [7.811, 8.13, 5.638], [4.512, 8.522, 9.084], [0.859, 4.606, 8.555], [10.303, 1.458, 11.157], [1.343, 0.965, 11.448], [1.22, 8.806, 6.749], [0.727, 6.157, 11.182], [4.886, 5.34, 10.609], [9.922, 4.499, 6.012], [8.8, 5.603, 5.617], [1.813, 5.718, 7.861], [5.887, 7.891, 8.565], [8.97, 6.304, 13.335], [2.482, 3.828, 15.085], [3.932, 9.936, 12.959], [4.932, 5.23, 8.016], [3.539, 5.602, 5.794], [1.605, 9.982, 10.78], [1.672, 0.952, 13.009], [0.9, 5.006, 5.496], [4.734, 9.466, 10.398], [0.675, 9.047, 9.832], [7.811, 8.083, 10.293], [8.552, 7.768, 12.835], [4.967, 3.49, 6.102], [1.839, 7.519, 6.007], [4.297, 7.451, 12.075], [8.409, 1.913, 5.979], [7.998, 6.759, 7.854], [3.024, 1.074, 8.34], [6.32, 5.18, 23.082], [7.432, 3.43, 22.791], [1.879, 8.589, 18.981], [10.153, 10.428, 22.594], [8.479, 6.759, 18.302], [7.762, 1.681, 24.605], [8.772, 8.743, 20.313], [4.954, 1.678, 24.557], [10.152, 3.423, 22.59], [3.656, 10.427, 24.18], [3.303, 7.61, 17.576], [2.184, 10.427, 22.788], [7.434, 10.432, 22.792], [9.822, 10.414, 20.535], [1.068, 1.677, 23.071], [0.853, 5.111, 20.969], [1.07, 8.677, 23.073], [2.512, 8.678, 24.603], [2.511, 1.68, 24.597], [8.908, 3.428, 24.178], [1.07, 5.176, 23.072], [9.98, 3.4, 20.393], [3.764, 2.001, 20.218], [8.949, 3.767, 18.46], [6.321, 8.682, 23.08], [5.695, 8.693, 20.862], [9.819, 7.06, 20.46], [3.791, 4.82, 20.444], [4.904, 10.43, 22.598], [4.91, 6.826, 20.526], [4.829, 6.205, 16.863], [8.907, 10.43, 24.18], [7.764, 5.179, 24.608], [7.291, 4.41, 14.954], [10.206, 1.678, 24.55], [4.954, 5.179, 24.556], [2.182, 6.927, 22.79], [6.318, 1.681, 23.081], [10.056, 1.619, 17.474], [5.338, 0.004, 18.414], [3.656, 6.927, 24.182], [3.654, 3.427, 24.181], [4.987, 0.08, 20.352], [10.151, 6.926, 22.59], [4.954, 8.677, 24.553], [3.033, 7.22, 20.075], [2.511, 5.177, 24.602], [8.951, 1.707, 20.418], [3.209, 4.907, 17.559], [8.91, 6.928, 24.181], [7.764, 8.684, 24.607], [6.085, 1.685, 21.002], [2.166, 5.396, 19.486], [6.116, 10.435, 15.223], [4.903, 6.928, 22.597], [10.206, 5.176, 24.547], [4.903, 3.428, 22.598], [2.183, 3.429, 22.785], [10.206, 8.673, 24.549], [1.24, 8.944, 17.03], [0.788, 8.66, 20.912], [3.053, 10.112, 19.729], [0.601, 10.386, 18.913], [4.627, 0.635, 16.728], [6.235, 5.209, 20.946], [7.432, 6.931, 22.797], [2.082, 1.423, 19.339], [7.273, 5.027, 19.027], [1.82, 8.737, 14.266], [1.373, 3.438, 18.984], [8.585, 3.185, 15.841], [7.868, 5.134, 13.196], [2.118, 3.547, 16.96], [0.91, 1.703, 20.943], [5.196, 4.553, 15.145], [5.056, 3.331, 20.536], [3.926, 6.997, 15.262], [9.12, 8.764, 16.58], [2.96, 1.885, 17.414], [8.828, 6.329, 15.063], [1.261, 6.537, 15.794], [3.49, 9.817, 15.86], [2.639, 10.396, 14.182], [8.174, 7.317, 16.622], [8.841, 0.508, 15.443], [0.695, 6.851, 18.98], [8.821, 5.203, 20.46], [4.019, 3.364, 14.311], [10.492, 10.498, 16.606], [3.947, 3.554, 12.653], [1.136, 0.564, 15.514], [6.804, 2.551, 14.086], [7.242, 1.268, 15.334], [5.686, 6.448, 18.713], [4.074, 1.642, 14.793], [5.948, 3.549, 18.999], [2.349, 7.824, 15.798], [6.402, 1.934, 16.753], [0.402, 3.972, 16.654], [6.919, 5.322, 16.782]]}, "structure_after_r2SCAN": {"cell_angstrom": [10.5, 10.5, 30.0], "elements": "Si O Si Si Si O O O O Si O O Si O O O O O Si O O Si O O Si Si O Si O Si O O O O Si O O Si O Si O O O Si Si O Si Si Si O Si O O O Si O O O O O O O O Si O O O O O Si O O Hf O Hf O O O O O O Hf O O O Hf Hf O Hf O O Hf Hf Hf O O Hf O Hf O O Hf Hf Hf O Hf O O O Hf O O Hf Hf Hf O O O O O O Hf O O Hf O O O O O O O O O O Hf O O Hf Hf O O O O Ti O O Ti O O O O O O Ti Mo O O O Mo Ti O O O Mo O O O Mo O O O", "tags": "0000100111000100000111001101100111011011100001101100001110011011110010002212121222122121222221112111211221222211221221211221112222211111121111111111111111111111111111111111", "positions_angstrom": [[8.664, 9.329, 6.386], [10.185, 8.838, 6.325], [7.684, 6.596, 6.239], [7.259, 2.282, 8.665], [7.844, 8.678, 11.775], [2.057, 10.131, 6.307], [5.978, 1.662, 7.871], [2.382, 5.82, 11.382], [6.383, 8.802, 12.397], [2.8, 2.377, 9.231], [9.453, 3.037, 5.392], [3.985, 9.291, 7.782], [4.941, 5.082, 6.412], [9.853, 9.927, 9.639], [10.035, 4.465, 7.641], [1.264, 8.725, 8.371], [8.048, 9.364, 7.906], [1.68, 3.224, 8.438], [7.469, 8.053, 8.706], [6.686, 7.601, 16.262], [3.519, 7.338, 9.559], [9.856, 2.87, 16.867], [6.226, 5.941, 5.896], [8.746, 0.332, 5.776], [5.229, 4.368, 9.344], [3.784, 6.449, 10.899], [8.416, 2.32, 7.55], [9.114, 0.537, 10.578], [4.165, 3.178, 9.413], [5.539, 1.998, 6.326], [4.389, 0.881, 6.055], [10.509, 5.893, 12.542], [0.492, 7.631, 10.62], [7.936, 1.392, 9.861], [3.386, 0.126, 7.096], [2.294, 2.026, 10.705], [0.366, 5.041, 10.028], [2.026, 5.938, 6.26], [8.443, 10.176, 11.781], [4.854, 8.96, 11.937], [6.722, 3.695, 9.292], [6.88, 1.986, 5.403], [7.811, 8.13, 5.638], [4.512, 8.522, 9.084], [0.859, 4.606, 8.555], [10.314, 1.41, 11.225], [1.375, 0.952, 11.46], [1.22, 8.806, 6.749], [0.81, 6.129, 11.142], [4.96, 5.369, 10.596], [9.922, 4.499, 6.012], [8.8, 5.603, 5.617], [1.813, 5.718, 7.861], [5.887, 7.891, 8.565], [9.116, 6.276, 13.254], [2.778, 3.652, 14.821], [4.079, 9.986, 12.865], [4.932, 5.23, 8.016], [3.539, 5.602, 5.794], [1.64, 9.981, 10.774], [1.769, 0.924, 13.01], [0.9, 5.006, 5.496], [4.802, 9.457, 10.379], [0.704, 9.041, 9.84], [7.865, 8.044, 10.274], [8.694, 7.748, 12.786], [4.967, 3.49, 6.102], [1.839, 7.519, 6.007], [4.249, 7.463, 12.053], [8.409, 1.913, 5.979], [7.998, 6.759, 7.854], [3.024, 1.074, 8.34], [6.637, 4.916, 22.808], [7.749, 3.166, 22.517], [2.163, 8.329, 18.691], [10.47, 10.163, 22.32], [8.716, 6.56, 18.153], [8.079, 1.417, 24.331], [9.092, 8.51, 20.078], [5.27, 1.413, 24.283], [10.469, 3.159, 22.315], [3.973, 10.163, 23.906], [3.559, 7.372, 17.289], [2.501, 10.162, 22.514], [7.75, 10.168, 22.518], [10.143, 10.18, 20.265], [1.385, 1.413, 22.796], [1.159, 4.845, 20.696], [1.387, 8.413, 22.799], [2.828, 8.414, 24.329], [2.828, 1.416, 24.322], [9.225, 3.163, 23.904], [1.387, 4.912, 22.797], [10.28, 3.154, 20.129], [4.068, 1.718, 19.997], [9.242, 3.577, 18.2], [6.638, 8.417, 22.806], [5.986, 8.424, 20.587], [10.113, 6.8, 20.192], [4.084, 4.554, 20.18], [5.221, 10.166, 22.323], [5.184, 6.562, 20.264], [5.076, 6.042, 16.596], [9.224, 10.165, 23.906], [8.081, 4.914, 24.333], [7.543, 4.207, 14.746], [10.522, 1.414, 24.276], [5.271, 4.915, 24.282], [2.499, 6.663, 22.515], [6.634, 1.416, 22.806], [10.161, 1.359, 17.327], [5.727, -0.226, 18.166], [3.973, 6.662, 23.907], [3.971, 3.163, 23.906], [5.299, -0.187, 20.078], [10.468, 6.662, 22.316], [5.271, 8.413, 24.279], [3.324, 6.957, 19.78], [2.828, 4.913, 24.328], [9.259, 1.465, 20.179], [3.479, 4.685, 17.297], [9.227, 6.664, 23.907], [8.081, 8.42, 24.333], [6.397, 1.424, 20.725], [2.469, 5.133, 19.216], [6.443, 10.244, 14.974], [5.22, 6.664, 22.322], [10.523, 4.911, 24.272], [5.22, 3.163, 22.324], [2.5, 3.165, 22.511], [10.523, 8.408, 24.275], [1.45, 8.652, 16.761], [1.104, 8.418, 20.622], [3.38, 9.845, 19.393], [0.906, 10.152, 18.605], [5.0, 0.414, 16.49], [6.536, 4.948, 20.676], [7.749, 6.667, 22.523], [2.418, 1.166, 19.07], [7.553, 4.782, 18.783], [2.02, 8.659, 14.066], [1.675, 3.167, 18.705], [8.88, 2.974, 15.577], [8.007, 5.12, 13.065], [2.435, 3.287, 16.713], [1.228, 1.421, 20.664], [5.464, 4.384, 14.946], [5.364, 3.062, 20.274], [4.192, 6.835, 14.975], [9.262, 8.624, 16.495], [3.355, 1.691, 17.206], [9.095, 6.247, 14.953], [1.564, 6.302, 15.417], [3.758, 9.644, 15.694], [2.808, 10.349, 14.115], [8.365, 7.146, 16.488], [9.187, 0.306, 15.139], [0.982, 6.582, 18.709], [9.122, 4.945, 20.226], [4.316, 3.18, 14.083], [10.729, 10.283, 16.468], [4.264, 3.328, 12.42], [1.454, 0.491, 15.534], [7.088, 2.378, 13.838], [7.586, 1.075, 15.053], [5.932, 6.167, 18.458], [4.364, 1.479, 14.63], [6.246, 3.286, 18.732], [2.597, 7.627, 15.492], [6.773, 1.72, 16.496], [0.705, 3.63, 16.387], [7.239, 5.126, 16.56]]}, "run_times": ["melt and quench of 2 cells with the learned potential PET-MAD, 64 runs (172 atoms): 2,129 to 6,232 s each on 4 vCPUs (AMD EPYC, Intel Xeon).", "r²SCAN relaxation, 128 runs (172 atoms): 163 to 1,168 s each on 16 vCPUs (AMD EPYC, Intel Xeon).", "HSE06 single point, 4 runs (172 atoms): 788 to 1,011 s each on 16 vCPUs (AMD EPYC)."]}